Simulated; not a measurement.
{"formula": "PbTe", "space_group": "Fm-3m", "property": "phonon-limited carrier mobility", "of": {"carriers": "holes"}, "method": {"name": "An attempt at the iterated Boltzmann equation with all phonons and electron–phonon matrix elements in PBEsol at the structure given, dipoles and quadrupoles included, on bands that our own script fitted to HSE06's, with spin–orbit coupling in the bands but not in the permittivities", "program": "ABINIT 10.8.3, and our DFT code for HSE06's bands"}, "notes": ["Spin–orbit coupling, which the permittivities lack, can bring the bands' edges up to about 1 eV closer with so heavy an element, so the electronic permittivity may be too low.", "The remaining notes are on the crystal's structure and ground state.", "The ground state's two gaps alone don't show whether spin–orbit coupling has inverted the bands.", "Without spin–orbit coupling, the gap in r²SCAN+rVV10 of a compound of Pb, Bi or Po can be far wider than the real one, as it is in PbTe and Bi₂Te₃.", "With spin–orbit coupling a gap in r²SCAN+rVV10 is usually too narrow, unless the bands are inverted, so it needn't be nearer the real one than the gap without."], "caution": "Some of these results are doubtful; see the notes after them.", "structure": {"cell": {"a": 6.492}, "sites": [["Pb", "4a", 0, 0, 0], ["Te", "4b", 0.5, 0.5, 0.5]], "relaxed_in": "r²SCAN+rVV10", "starting_structure": "a measured one from the Crystallography Open Database"}, "values": {"drift_mobility_300K_cm2_per_V_s": null}, "measured": ["The measured hole mass is 0.022 ± 0.003 mₑ, the transverse mass, at 4 K (quoted by Egerton, thesis, 1968).", "The measured electronic permittivity is 33, from the infrared refractive index (quoted by Egerton, thesis, 1968).", "The measured hole mobility is 750 cm²/(V s), at 295 K, by the Hall effect, on a single crystal (quoted by Egerton, thesis, 1968).", "Defects scatter too, so a real sample's value tends to lie below a perfect crystal's."], "ground_state": {"method": "r²SCAN+rVV10", "program": "our DFT code", "energy_above_hull_meV_per_atom": 0, "magnetic_order": "none"}, "notes_on_the_results": {"notes": ["No value is given, since in HSE06 some of the carriers lie in a valley that PBEsol describes too poorly. The valleys that are named are PBEsol's, so their places and number may be wrong, above all if it inverts the bands.", "The run's numbers follow all the same, and may be far off. Its mobility at 300 K came out at 2,400 cm²/(V s).", "The holes lie in eight valleys near k = (0.46, 0.46, 0.46) in the cell's reciprocal vectors. The band's next maximum is 0.16 eV further from the gap, in twelve valleys near k = (0.38, 0.38, 0) in the cell's reciprocal vectors. The valleys' places and number are PBEsol's.", "Averaged over the holes at 300 K, their conductivity mass is 0.034 mₑ and their density-of-states mass, for all the valleys together, 0.32 mₑ. The mobility and that conductivity mass imply that they lose their momentum every 46 fs.", "With PBEsol's gap widened by 0.11 eV, and without spin–orbit coupling, the electronic permittivity is 27.7 and the static one 307.8. The difference between their inverses, 0.033, and the polar phonons' energy set how strongly those of long wavelength scatter. The highest phonon has 14 meV. At shorter wavelengths the scattering keeps more of PBEsol's own screening.", "With a third as many wavevectors for the carriers, the mobility is 46% lower, so the value isn't converged."], "on_the_method": {"known_error": "It leaves out defects, dopants, polarons and two-phonon scattering, and our tests, in which ten mobilities came out 0.7 to 3.2 times those measured, had no run that failed a check, as this one did."}}, "run_times": {"this_property": ["ABINIT, PBEsol search for band valleys with its ground state (2 atoms, bands with spin–orbit coupling): 2.0 min on 32 vCPUs (AMD EPYC).", "ABINIT, PBEsol DFPT electron–phonon coupling with its ground state and iterative Boltzmann mobilities (2 atoms, 4×4×4 q-mesh, k-meshes up to 74×74×74 near the band edge, bands with spin–orbit coupling): 23 min on 32 vCPUs (AMD EPYC)."]}}